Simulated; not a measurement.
{"formula": "BaWO4", "space_group": "P2_1/c", "property": "phonon spectrum", "method": {"name": "harmonic phonons by finite displacements in r²SCAN", "program": "The DFT code for the forces and phonopy 4.13 for the interpolation, with our own scripts for the force constants and sums", "known_error": "In our tests of r²SCAN on insulators without moments, the highest optical frequency at Γ, without any longitudinal shift, was typically 1.3% from the measured one (91 crystals) and the entropy at 298 K 1.2% (62), with nine in ten within about 6 and 4%, but one soft polar mode was 30% too low."}, "notes": ["The force constants are from frozen waves at 8 distinct wavevectors, on a superlattice that is at least 14 Å across.", "The LO–TO splitting is from Born charges and ε∞ found by perturbation theory with r²SCAN.", "The sums over the modes are given whether or not the crystal survives to each temperature, and leave out anharmonicity and thermal expansion.", "An instability between the calculated wavevectors could be missed, as could a weak one to a uniform strain.", "The Debye temperature is that of a Debye spectrum with the same mean frequency, and can lie far from the usual one, which rests on the sound waves.", "The dispersion's lines are in the reciprocal axes of the conventional cell, and run from Γ up to the wave that doubles the primitive cell. A point with * is interpolated, which is least sure for the lowest branches, and can make a real mode imaginary. At ζ = 0 the longitudinal modes have their shift for that direction. Only the lowest and the highest modes are listed, and … stands for the rest.", "Wavevectors q are in the reciprocal axes of the conventional cell.", "The values leave out spin–orbit coupling.", "The remaining notes are on the crystal's structure and ground state.", "A real form can lie above another if it is made at high pressure or temperature. DFT can also misrank two forms, as r²SCAN puts rutile above anatase, and hcp Co above bcc.", "In a wide-gap oxide of Ti, V, Nb, Ta, Mo or W, the gap in r²SCAN is typically 0 to 15% below the measured edge of absorption, by our tests."], "values": {"has_imaginary_modes": false, "highest_frequency_cm-1": 927, "optical_frequencies_at_gamma_cm-1": [32, 39, 48, 48, 49, 56, 63, 64, 65, 70, 74, 77, 77, 80, 81, 81, 84, 85, 86, 87, 93, 96, 98, 101, 102, 108, 109, 110, 111, 113, 114, 118, 123, 126, 127, 133, 133, 135, 143, 144, 144, 145, 146, 175, 176, 178, 179, 181, 183, 196, 197, 198, 204, 205, 207, 221, 223, 235, 237, 244, 248, 256, 258, 263, 268, 269, 275, 280, 284, 288, 288, 308, 309, 311, 314, 326, 327, 338, 338, 338, 340, 345, 357, 362, 365, 379, 380, 383, 386, 394, 398, 402, 407, 411, 413, 414, 417, 419, 422, 434, 434, 436, 440, 443, 471, 483, 487, 533, 535, 585, 586, 593, 600, 622, 623, 635, 636, 716, 718, 724, 725, 736, 739, 740, 751, 756, 779, 789, 790, 791, 796, 830, 830, 878, 884, 888, 893, 905, 921, 922, 924], "frequencies_at_zone_boundary_cm-1": {"q = (0, 0, 1/2)": [18, 18, 26, 26, 46, 46, 51, 51, 60, 60, 62, 62, 69, 69, 78, 78, 80, 80, 85, 85, 86, 86, 93, 93, 93, 93, 99, 99, 107, 107, 113, 113, 114, 114, 127, 127, 130, 130, 133, 133, 138, 138, 145, 145, 153, 153, 175, 175, 178, 178, 182, 182, 196, 196, 201, 201, 206, 206, 222, 222, 236, 236, 246, 246, 256, 256, 266, 266, 272, 272, 282, 282, 289, 289, 310, 310, 312, 312, 326, 326, 338, 338, 339, 339, 351, 351, 368, 368, 381, 381, 386, 386, 400, 400, 404, 404, 411, 411, 417, 417, 420, 420, 435, 435, 438, 438, 472, 472, 485, 485, 534, 534, 587, 587, 599, 599, 622, 622, 635, 635, 717, 717, 725, 725, 739, 739, 754, 754, 781, 781, 791, 791, 803, 803, 830, 830, 882, 882, 890, 890, 920, 920, 923, 923], "q = (1/2, 0, 0)": [26, 44, 46, 49, 50, 52, 54, 56, 58, 66, 67, 72, 76, 76, 78, 78, 78, 81, 84, 85, 86, 92, 93, 93, 95, 100, 102, 102, 107, 108, 110, 110, 113, 113, 115, 117, 120, 123, 126, 127, 140, 140, 140, 141, 142, 152, 163, 166, 171, 172, 183, 185, 194, 207, 207, 208, 218, 219, 225, 225, 233, 236, 239, 240, 257, 257, 260, 261, 277, 280, 281, 281, 283, 283, 307, 310, 321, 324, 331, 339, 341, 342, 352, 354, 355, 357, 363, 370, 372, 377, 380, 391, 394, 397, 403, 405, 408, 417, 418, 419, 420, 422, 428, 431, 445, 448, 450, 451, 483, 488, 533, 535, 585, 598, 610, 621, 626, 630, 640, 645, 719, 722, 723, 729, 742, 750, 751, 757, 758, 760, 789, 792, 797, 813, 839, 844, 879, 886, 887, 897, 913, 916, 920, 924], "q = (1/2, 0, 1/2)": [34, 34, 47, 47, 54, 54, 57, 57, 59, 59, 70, 70, 74, 74, 76, 76, 81, 81, 85, 85, 90, 90, 92, 92, 99, 99, 101, 101, 103, 103, 111, 111, 116, 116, 116, 116, 126, 126, 127, 127, 138, 138, 140, 140, 148, 148, 163, 163, 171, 171, 185, 185, 200, 200, 207, 207, 219, 219, 225, 225, 234, 234, 240, 240, 256, 256, 261, 261, 280, 280, 281, 281, 282, 282, 308, 308, 323, 323, 336, 336, 341, 341, 355, 355, 356, 356, 363, 363, 376, 376, 385, 385, 396, 396, 405, 405, 410, 410, 417, 417, 421, 421, 429, 429, 447, 447, 450, 450, 486, 486, 534, 534, 589, 589, 618, 618, 629, 629, 643, 643, 721, 721, 727, 727, 742, 742, 752, 752, 761, 761, 791, 791, 803, 803, 843, 843, 883, 883, 892, 892, 914, 914, 923, 923], "q = (0, 1/2, 0)": [39, 39, 50, 50, 59, 59, 59, 59, 66, 66, 70, 70, 74, 74, 80, 80, 86, 86, 89, 89, 92, 92, 95, 95, 98, 98, 101, 101, 106, 106, 109, 109, 114, 114, 122, 122, 123, 123, 131, 131, 136, 136, 137, 137, 151, 151, 162, 162, 180, 180, 183, 183, 190, 190, 209, 209, 215, 215, 219, 219, 225, 225, 246, 246, 248, 248, 271, 271, 277, 277, 283, 283, 293, 293, 315, 315, 323, 323, 327, 327, 337, 337, 345, 345, 362, 362, 365, 365, 380, 380, 383, 383, 392, 392, 395, 395, 406, 406, 419, 419, 426, 426, 440, 440, 446, 446, 450, 450, 486, 486, 534, 534, 596, 596, 607, 607, 626, 626, 642, 642, 712, 712, 732, 732, 736, 736, 751, 751, 779, 779, 781, 781, 814, 814, 840, 840, 881, 881, 893, 893, 911, 911, 926, 926], "q = (0, 1/2, 1/2)": [44, 44, 49, 49, 55, 55, 60, 60, 63, 63, 71, 71, 76, 76, 76, 76, 88, 88, 90, 90, 90, 90, 95, 95, 97, 97, 101, 101, 109, 109, 110, 110, 115, 115, 117, 117, 125, 125, 127, 127, 136, 136, 138, 138, 156, 156, 157, 157, 182, 182, 182, 182, 190, 190, 210, 210, 213, 213, 218, 218, 225, 225, 245, 245, 249, 249, 271, 271, 276, 276, 283, 283, 293, 293, 314, 314, 324, 324, 328, 328, 338, 338, 344, 344, 364, 364, 364, 364, 380, 380, 382, 382, 391, 391, 397, 397, 410, 410, 417, 417, 424, 424, 444, 444, 445, 445, 449, 449, 486, 486, 534, 534, 600, 600, 603, 603, 626, 626, 642, 642, 714, 714, 724, 724, 740, 740, 751, 751, 780, 780, 780, 780, 817, 817, 835, 835, 882, 882, 892, 892, 913, 913, 926, 926], "q = (1/2, 1/2, 1/2)": [49, 49, 56, 56, 61, 61, 69, 69, 75, 75, 77, 77, 77, 77, 80, 80, 83, 83, 84, 84, 88, 88, 91, 91, 99, 99, 102, 102, 107, 107, 110, 110, 119, 119, 120, 120, 124, 124, 127, 127, 130, 130, 138, 138, 152, 152, 162, 162, 170, 170, 186, 186, 193, 193, 198, 198, 218, 218, 224, 224, 231, 231, 245, 245, 256, 256, 260, 260, 266, 266, 291, 291, 294, 294, 311, 311, 325, 325, 329, 329, 346, 346, 353, 353, 355, 355, 358, 358, 378, 378, 383, 383, 396, 396, 397, 397, 412, 412, 420, 420, 422, 422, 428, 428, 438, 438, 447, 447, 486, 486, 534, 534, 580, 580, 621, 621, 628, 628, 637, 637, 724, 724, 724, 724, 742, 742, 744, 744, 775, 775, 783, 783, 821, 821, 833, 833, 877, 877, 896, 896, 915, 915, 923, 923], "q = (1/2, 1/2, 0)": [53, 53, 57, 57, 59, 59, 70, 70, 73, 73, 76, 76, 79, 79, 80, 80, 82, 82, 85, 85, 86, 86, 90, 90, 99, 99, 103, 103, 108, 108, 111, 111, 118, 118, 120, 120, 124, 124, 126, 126, 129, 129, 142, 142, 152, 152, 161, 161, 168, 168, 189, 189, 191, 191, 198, 198, 219, 219, 224, 224, 230, 230, 246, 246, 256, 256, 259, 259, 266, 266, 290, 290, 294, 294, 311, 311, 324, 324, 329, 329, 344, 344, 353, 353, 354, 354, 360, 360, 377, 377, 384, 384, 395, 395, 402, 402, 413, 413, 418, 418, 421, 421, 428, 428, 437, 437, 448, 448, 486, 486, 534, 534, 581, 581, 619, 619, 629, 629, 638, 638, 723, 723, 726, 726, 736, 736, 748, 748, 774, 774, 784, 784, 824, 824, 830, 830, 877, 877, 896, 896, 915, 915, 924, 924]}, "dispersion_cm-1": {"(ζ, 0, 0)": {"ζ = 0": [0, 0, 0, 32, 39, 48, 48, 49, 56, 63, 65, 67, 70, 74, 77, 77, 80, 81, "…", 893, 909, 921, 922, 924], "ζ = 1/4*": [14, 25, 39, 40, 48, 52, 53, 56, 58, 64, 65, 69, 74, 75, 75, "…", 895, 910, 919, 921, 924], "ζ = 1/2": [26, 44, 46, 49, 50, 52, 54, 56, 58, 66, 67, 72, 76, 76, 78, "…", 897, 913, 916, 920, 924]}, "(0, ζ, 0)": {"ζ = 0": [0, 0, 0, 32, 39, 48, 48, 49, 57, 63, 64, 66, 70, 74, 77, 77, 81, 81, "…", 893, 905, 922, 923, 924], "ζ = 1/4*": [21, 28, 38, 46, 53, 53, 56, 59, 62, 63, 66, 69, 71, 71, 75, "…", 893, 907, 917, 923, 927], "ζ = 1/2": [39, 39, 50, 50, 59, 59, 59, 59, 66, 66, 70, 70, 74, 74, 80, 80, 86, 86, 89, 89, 92, 92, 95, 95, 97, 97, 101, 101, 106, 106, "…", 840, 840, 881, 881, 893, 893, 911, 911, 926, 926]}, "(0, 0, ζ)": {"ζ = 0": [0, 0, 0, 32, 41, 48, 48, 49, 56, 63, 65, 65, 74, 75, 77, 77, 80, 81, "…", 893, 920, 921, 922, 924], "ζ = 1/4*": [9, 12, 25, 28, 35, 50, 50, 54, 56, 62, 63, 64, 71, 71, 77, "…", 892, 920, 920, 922, 924], "ζ = 1/2": [18, 18, 26, 26, 46, 46, 51, 51, 60, 60, 62, 62, 69, 69, 78, 78, 80, 80, 85, 85, 86, 86, 93, 93, 93, 93, 99, 99, 107, 107, "…", 830, 830, 882, 882, 890, 890, 920, 920, 923, 923]}}, "density_of_states": {"bin_width_cm-1": 50, "percent_of_modes": [2, 16, 13, 6, 7, 7, 7, 7, 8, 2, 1, 1, 4, 0, 5, 4, 3, 3, 3]}, "mean_frequency_cm-1": 349, "mean_frequency_by_element_cm-1": {"Ba": 99, "W": 195, "O": 450}, "debye_temperature_of_the_mean_frequency_K": 669, "widest_gap_cm-1": 45, "branch_groups": [{"branches": 74, "range_cm-1": [0, 295], "kinetic_energy_percent": {"O": 41, "Ba": 32, "W": 27}}, {"branches": 36, "range_cm-1": [307, 488], "kinetic_energy_percent": {"O": 94}}, {"branches": 2, "range_cm-1": [533, 535], "kinetic_energy_percent": {"O": 100}}, {"branches": 8, "range_cm-1": [580, 672], "kinetic_energy_percent": {"O": 94}}, {"branches": 16, "range_cm-1": [712, 860], "kinetic_energy_percent": {"O": 92}}, {"branches": 4, "range_cm-1": [877, 897], "kinetic_energy_percent": {"O": 97}}, {"branches": 4, "range_cm-1": [905, 927], "kinetic_energy_percent": {"O": 96}}], "zero_point_energy_meV_per_atom": 64.9, "vibrational_free_energy_meV_per_atom": {"50 K": 64, "100 K": 62, "200 K": 49, "298 K": 28, "600 K": -71, "1000 K": -257}, "vibrational_entropy_J_per_K_mol_atoms": {"50 K": 2.8, "100 K": 7.8, "200 K": 16.6, "298 K": 23.6, "600 K": 38.5, "1000 K": 50.6}, "isochoric_heat_capacity_J_per_K_mol_atoms": {"50 K": 4.9, "100 K": 9.8, "200 K": 15.8, "298 K": 19.1, "600 K": 23.0, "1000 K": 24.2}, "isochoric_specific_heat_at_298_K_J_per_g_K": 0.298, "mean_on_site_force_constant_N_per_m": {"Ba": 97, "W": 801, "O": 246}, "rms_displacement_along_one_axis_at_298_K_Å": {"Ba": 0.097, "W": 0.075, "O": 0.105}, "rms_displacement_along_one_axis_at_0_K_Å": {"Ba": 0.038, "W": 0.029, "O": 0.06}, "rms_displacement_by_axis_at_298_K_Å": {"Ba": {"a": 0.091, "b": 0.093, "c": 0.106}, "W": {"a": 0.073, "b": 0.07, "c": 0.073}, "O": {"a": 0.103, "b": 0.099, "c": 0.106}}}, "measured": ["Measured on BaWO4 (I41/a): heat capacity 133.8 J/(mol K) (298 K).", "Measured on BaWO4 (scheelite, I41/a): highest zone-centre phonon 926 cm⁻¹ (single crystal, 300 K, Raman scattering).", "Measured on BaWO4 (I41/a): standard entropy 154.1 J/(mol K) (298 K).", "Measured on BaWO4 (tetragonal, I41/a): standard entropy 152 J/(mol K).", "Measured on BaWO4 (tetragonal, I41/a): standard entropy 152 J/(mol K), or 25.3 J/(K·mol of atoms)."], "structure": {"cell": {"a": 7.513, "b": 7.168, "c": 14.758, "beta": 116.23}, "sites": [["Ba", "4e", -0.0002, 0.1539, 0.1574], ["Ba", "4e", 0.4969, 0.5633, 0.8536], ["W", "4e", 0.0112, 0.1563, 0.4186], ["W", "4e", 0.4269, 0.5546, 0.5838], ["O", "4e", 0.1237, 0.0736, 0.5746], ["O", "4e", 0.1437, 0.7515, 0.7056], ["O", "4e", 0.1606, 0.1358, 0.974], ["O", "4e", 0.1779, 0.0232, 0.3875], ["O", "4e", 0.2235, 0.7264, 0.5465], ["O", "4e", 0.3797, 0.0856, 0.1718], ["O", "4e", 0.374, 0.1885, 0.83], ["O", "4e", 0.4223, 0.635, 0.4464]], "relaxed_in": "r²SCAN", "starting_structure": "a calculated one from the Materials Project"}, "ground_state": {"method": "r²SCAN", "program": "dft", "energy_above_hull_meV_per_atom": 35, "magnetic_order": "none"}, "notes_on_the_results": {"notes": ["The optical frequencies at Γ are without the shift of the longitudinal modes, which takes none above the highest.", "The zone's boundary is listed only where a wave doubles the cell. The softest mode there has 44% of its kinetic energy on W, 39% on Ba and 16% on O.", "The remaining notes are on the crystal's structure and ground state.", "The crystal lies 35 meV per atom above another structure of this formula, one from the Materials Project in space group I4_1/a."]}, "run_times": {"this_property": ["r²SCAN single point, 327 runs: from 20 s (48 atoms, 32 k-points) to 86 s (96 atoms, 16 k-points) on 16 vCPUs (AMD EPYC), summing to 4.6 h.", "r²SCAN DFPT permittivity and Born charges with their ground state (48 atoms, 18 k-points, further k-points of its own for the field's response): 41 s on 16 vCPUs (AMD EPYC).", "phonopy, phonon spectrum and thermal properties from given force constants (48 atoms): 16 s on 4 vCPUs (AMD EPYC).", "phonopy, phonon density of states from given force constants (48 atoms): 6 s on 4 vCPUs (AMD EPYC).", "phonopy, phonon dispersion from given force constants (48 atoms): 2 s on 4 vCPUs (AMD EPYC).", "Together these used 74 vCPU-hours."]}}